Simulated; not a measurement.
{"formula": "LiMg2Rh", "space_group": "Fm-3m", "property": "relaxed structure and formation energy", "method": {"name": "r²SCAN", "program": "dft", "known_error": "On alloys and other crystals with few anions or none in our tests, it missed measured formation enthalpies by 0.05 eV per atom and volumes by 1.5% on average. Its competing phases and elements may have used any of our builds. Put on one zero, their energies agreed within 0.13 meV per atom in nine of ten, but about one magnetic run in fifty ended in another state."}, "notes": ["A learned potential took the relaxation's first steps, and DFT finished it. No distortion of lower symmetry was looked for, except any that an order of spins or orbitals brings, so the crystal may be unstable against one.", "The hull is built from a list of measured and predicted phases of these elements, in the same method. Most of those were relaxed by a learned potential and then loosely by DFT, which in a few left the potential's cell as it was.", "In our tests the cohesive energies of 22 transition metals missed by 0.4 eV per atom on average, and a compound carries its elements' errors in proportion.", "The states at the Fermi level are averaged over about 0.1 eV.", "The formation energy is relative to bcc Li, hcp Mg and fcc Rh.", "Our list of phases has no other structure of this formula, so none was compared.", "The relaxed crystal is itself among the listed phases, one from the Materials Project."], "values": {"formation_energy_eV_per_atom": -0.362, "energy_above_hull_meV_per_atom": 0, "cohesive_energy_eV_per_atom": 2.97, "band_gap_eV": 0.0, "states_at_fermi_level_per_eV_per_atom": 0.33, "unenhanced_sommerfeld_coefficient_mJ_per_K2_per_mol_of_atoms": 0.77, "density_g_per_cm3": 4.13, "volume_Å3_per_atom": 15.94, "magnetic_order": "none", "dimensions_of_bonding": 3, "is_polar": false, "nearest_neighbours_Å": {"Li–Mg": 2.75, "Mg–Rh": 2.75}, "neighbours": {"Li": "8 Mg at 2.75 Å and 6 Rh at 3.17 Å", "Mg": "4 Rh at 2.75 Å, 4 Li at 2.75 Å and 6 Mg at 3.17 Å", "Rh": "8 Mg at 2.75 Å and 6 Li at 3.17 Å"}, "lowest_mixture_of_other_formulas": [{"formula": "Li2Mg3Rh", "space_group": "P-3m1", "share_of_atoms": 0.6, "formation_energy_eV_per_atom": -0.243, "structure_is_from": "Alexandria"}, {"formula": "LiMg4Rh3", "space_group": "P4/mmm", "share_of_atoms": 0.4, "formation_energy_eV_per_atom": -0.448, "structure_is_by_analogy": true}], "energy_above_that_mixture_meV_per_atom": -37}, "structure": {"cell": {"a": 6.341}, "sites": [["Li", "4a", 0, 0, 0], ["Mg", "8c", 0.25, 0.25, 0.25], ["Rh", "4b", 0.5, 0.5, 0.5]], "relaxed_in": "r²SCAN", "before_relaxation": {"source": "a calculated one from the Open Quantum Materials Database", "space_group": "Fm-3m", "cell": {"a": 6.364}, "sites": [["Li", "4a", 0, 0, 0], ["Mg", "8c", 0.25, 0.25, 0.25], ["Rh", "4b", 0.5, 0.5, 0.5]]}}, "notes_on_the_results": {"notes": ["No lower state came from starting with parallel or opposed spins."]}, "run_times": {"relaxation_and_ground_state": ["The learned potential PET-MAD, first guess at the structure, which DFT may not use (4 atoms): 13 s on 4 vCPUs (AMD EPYC).", "r²SCAN single point, 6 runs: from 6 s (4 atoms, 5×5×5 k-mesh, spin-polarised) to 12 s (8 atoms, 256 k-points, spin-polarised, light settings) on 4 vCPUs (Intel Xeon), summing to 49 s.", "r²SCAN relaxation, 2 runs (4 atoms, 4 steps): 9 s (9×9×9 k-mesh) and 16 s (15×15×15 k-mesh) on 4 vCPUs (Intel Xeon).", "r²SCAN single point with band energies (4 atoms, 9×9×9 k-mesh, bands at 132 k-points): 7 s on 4 vCPUs (Intel Xeon).", "Together these used 6.3 vCPU-minutes."]}}